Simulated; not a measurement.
{"formula": "CsTl2LaF6", "space_group": "R3", "property": "band gap", "method": {"name": "HSE06, without phonons or spin–orbit coupling, but for the values that name the coupling", "program": "dft", "known_error": "In our tests on ten halides of Tl or Pb, HSE06 without spin–orbit coupling missed the measured gap by 0.3 eV on average, either way."}, "notes": ["The change that spin–orbit coupling makes to the gap is from HSE06 made self-consistent with it.", "In our tests on five halides of Tl or Pb, HSE06's gap with the coupling was 0.4 to 1.0 eV narrower than the measured one.", "Coordinates of k are in the reciprocal axes of the conventional cell."], "structure": {"cell": {"a": 6.98, "c": 16.564}, "sites": [["Cs", "3a", 0, 0, 0], ["Tl", "3a", 0, 0, 0.2358], ["Tl", "3a", 0, 0, 0.7416], ["La", "3a", 0, 0, 0.5175], ["F", "9b", 0.0657, 0.7257, 0.1256], ["F", "9b", 0.1037, 0.4148, 0.2838]], "relaxed_in": "r²SCAN", "starting_structure": "a calculated one from the Alexandria database"}, "values": {"band_gap_eV": 5.47, "gap_type": "indirect", "valence_top_at": "Γ", "conduction_bottom_at": "zone-boundary point k = (0, 0.5, 1)", "least_direct_gap_eV": 5.62, "least_direct_gap_at": "zone-boundary point k = (0, 0.5, 1)", "band_gap_with_spin_orbit_eV": 5.3, "least_direct_gap_with_spin_orbit_eV": 5.45}, "ground_state": {"method": "r²SCAN", "program": "dft", "energy_above_hull_meV_per_atom": 90, "band_gap_eV": 4.79, "band_gap_with_spin_orbit_eV": 4.6, "magnetic_order": "none"}, "run_times": {"this_property": ["HSE06 single point with band energies, 2 runs (10 atoms): 15 s (16 k-points, bands at 1 k-point) and 28 s (3×3×3 k-mesh, bands at 3 k-points) on 16 vCPUs (Intel Xeon).", "HSE06+SOC single point with band energies (10 atoms, 16 k-points, bands at 1 k-point): 2.2 min on 16 vCPUs (Intel Xeon).", "Together these used 47 vCPU-minutes."]}}